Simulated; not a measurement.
{"formula": "NbMnP", "space_group": "Pnma", "property": "surface energy and work function", "of": {"face": "(1 0 0)", "terminations": ["half a plane of P, with P at 0.21 Å beneath it as cut", "half a plane of P, with Mn at 0.58 Å beneath it as cut"]}, "method": {"name": "r²SCAN on a slab", "program": "dft", "known_error": "In our r²SCAN tests on four faces of Fe and Ni, work functions were 0.25 to 1.0 eV too low, and Fe's mean surface energy matched measurement; other magnets' are untested."}, "notes": ["The slab was started in the crystal's magnetic order, and no other was tried at the face.", "The surface stress is rough: in our test on one face of a metal, it went from 0.8 to 1.9 N/m with the mesh and the thickness.", "The moments are sizes, for each element's outermost atoms, however deep those lie. Each is within a sphere whose radius is about 0.4 of its atom's shortest bond, so a change in that bond at the face changes the value by that alone.", "The cut leaves half of one plane on each side, and a face that ends in a whole plane can have very different values.", "The cut breaks 23.1 Nb–Mn (2.80 to 2.98 Å), 21.2 Nb–P (2.57 to 2.65 Å), 11.5 Mn–P (2.34 to 2.41 Å) and 7.7 Nb–Nb (3.35 Å) bonds per nm², for the two new faces together.", "The slab's two sides differ, so its energy and stress are their means, and any pair of numbers is in the order of the terminations.", "The slab is bare and stoichiometric. A learned potential (PET-OMat) chose its cut and starting positions, from which r²SCAN relaxed it, with its middle held. A reconstruction may have been missed, and no other thickness was tried.", "The remaining notes are on the crystal's structure and ground state.", "r²SCAN can give a metal moments that are too large, or that the real one lacks, and can choose the wrong order."], "values": {"mean_surface_energy_J_per_m2": 2.25, "work_function_eV": [4.85, 4.36], "mean_tensile_surface_stress_averaged_over_directions_N_per_m": 2.5, "outer_atoms_move_out_from_slab_middle_A": [{"P": -0.14}, {"P": 0.06}], "moment_within_spheres_of_topmost_atoms_μB": [{"Mn": 3.57}, {"Mn": 3.98}], "their_moment_within_spheres_in_the_crystal_μB": [{"Mn": 2.48}, {"Mn": 2.48}]}, "structure": {"cell": {"a": 6.22, "b": 3.504, "c": 7.421}, "sites": [["Nb", "4c", 0.0332, 0.25, 0.1669], ["Mn", "4c", 0.1392, 0.25, 0.5611], ["P", "4c", 0.267, 0.25, 0.8678]], "relaxed_in": "r²SCAN", "starting_structure": "a calculated one from the Materials Project", "slab": {"atoms": 48, "thickness_A": 12.4, "surface_cell": {"a": 7.01, "b": 7.42, "gamma": 90.0}}}, "ground_state": {"method": "r²SCAN", "program": "dft", "energy_above_hull_meV_per_atom": 0, "magnetic_order": "antiferromagnetic"}, "notes_on_the_results": {"notes": ["Another cut of this face gives 2.26 J/m², as the mean of its two sides."]}, "run_times": {"this_property": ["The learned potential PET-OMat, first guess at the structure, which DFT may not use (12 atoms): 17 s on 4 vCPUs (AMD EPYC).", "The learned potential PET-OMat, screening and relaxations of candidate slabs, 3 runs (at most 96 atoms): from 43 s (1 face) to 3.2 min (13 faces) on 16 vCPUs, summing to 4.7 min.", "r²SCAN relaxation in a fixed cell (60 atoms, 20 k-points, spin-polarised, cell with vacuum, 6 steps): 2.5 min on 16 vCPUs (Intel Xeon).", "r²SCAN single point, 2 runs (spin-polarised): 6 s (12 atoms, 1,344 k-points) and 8 s (60 atoms, 48 k-points, cell with vacuum) on one H100 GPU.", "r²SCAN relaxation in a fixed cell, 4 runs (spin-polarised, cell with vacuum): from 45 s (24 atoms, 66 k-points, 5 steps) to 3.4 min (48 atoms, 30 k-points, 6 steps) on 16 vCPUs (AMD EPYC), summing to 6.9 min.", "r²SCAN single point, 7 runs (spin-polarised): from 38 s (12 atoms, 1,296 k-points) to 2.8 min (48 atoms, 64 k-points, cell with vacuum) on 16 vCPUs (AMD EPYC), summing to 10 min.", "Together these used 6.4 vCPU-hours and 13 s of an H100.", "These runs were for 5 cuts of its faces together."]}}